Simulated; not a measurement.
{"formula": "KBiP2S7", "space_group": "P2_1/c", "property": "refractive index and optical absorption", "method": {"name": "r²SCAN+rVV10 by independent particles, moved to HSE06's gap, without excitons, local fields, phonons or spin–orbit coupling", "program": "dft", "known_error": "In our tests on 54 crystals with direct gaps over 1.2 eV, it missed the refractive index measured below the gap by 3% on average, while Abbe numbers were about a quarter too high, and absorption near the edge was often only half the measured."}, "notes": ["Local fields, which are strong in a molecule or a molecular ion, would lower the index most along its bonds, and can halve the birefringence. If p, d or f levels of Bi form a band edge, spin–orbit coupling mixes them, which can brighten a weak or forbidden transition, though not one that parity forbids, and can shrink the spread between polarisations.", "The onsets share the error of HSE06's gap. In our tests on 56 compounds of Tl, Pb or Bi, HSE06 without spin–orbit coupling missed the measured gap by 0.5 eV on average, and was usually too wide.", "Coordinates of k are in the reciprocal axes of the conventional cell.", "The remaining notes are on the crystal's structure and ground state.", "Without spin–orbit coupling, the gap in r²SCAN+rVV10 of a compound of Pb, Bi or Po can be far wider than the real one, as it is in PbTe and Bi₂Te₃.", "With spin–orbit coupling a gap in r²SCAN+rVV10 is usually too narrow, so it needn't be nearer the real one than the gap without."], "caution": "Some of these results are doubtful; see the notes after them.", "structure": {"cell": {"a": 9.507, "b": 12.283, "c": 9.115, "beta": 90.35}, "sites": [["K", "4e", 0.1151, 0.1911, 0.1267], ["Bi", "4e", 0.3426, 0.639, 0.6204], ["P", "4e", 0.2203, 0.6028, 0.9805], ["P", "4e", 0.319, 0.0372, 0.8008], ["S", "4e", 0.1149, 0.7072, 0.1113], ["S", "4e", 0.1218, 0.5532, 0.7943], ["S", "4e", 0.1651, 0.5295, 0.4263], ["S", "4e", 0.2477, 0.0523, 0.5799], ["S", "4e", 0.3469, 0.1955, 0.8509], ["S", "4e", 0.4067, 0.6728, 0.9293], ["S", "4e", 0.4956, 0.5549, 0.3135]], "relaxed_in": "r²SCAN+rVV10", "starting_structure": "a calculated one from the Materials Project"}, "values": {"refractive_index_at_long_wavelengths": 2.47, "electronic_permittivity": 6.1, "refractive_index_at_589_nm": 2.64, "refractive_index_at_589_nm_by_polarisation": {"at 10° from a": 2.56, "along b": 2.62, "at 11° from c": 2.73}, "birefringence_at_long_wavelengths": 0.12, "birefringence_at_589_nm": 0.169, "abbe_number": 11, "onset_of_direct_absorption_at_1_per_μm_eV": 3.31, "onset_above_band_gap_eV": 0.07, "onset_of_direct_absorption_at_10_per_μm_eV": 3.45, "direct_absorption_at_589_nm_per_μm": 0, "efficiency_of_an_ideal_solar_cell_0.5_μm_thick_by_direct_absorption_percent": 2.2}, "ground_state": {"method": "r²SCAN+rVV10", "program": "dft", "energy_above_hull_meV_per_atom": 0, "magnetic_order": "none"}, "notes_on_the_results": {"notes": ["Every transition is moved up by 0.59 eV, which makes the least direct gap 3.27 eV, as in HSE06. The band gap in HSE06 is 3.23 eV, and without phonons nothing is absorbed between the two.", "The transition across r²SCAN+rVV10's least direct gap, at a point near k = (0.09, 0, 0.3), is weak: its Kane energy 2|p|²/m is 0.24 eV, as a mean over polarisations. That is summed over the 2 transitions within about 0.03 eV of the lowest. The first transition at that point whose mean Kane energy is 1 eV or more lies 0.53 eV higher.", "Some polarisation reaches 1 per μm at 3.29 eV, and at 3.38 eV all of them do, a spread of 0.09 eV. The first polarisation lies along c and the last at 15° from a, 77° apart.", "Up to 10 eV, the mean ε₂, smoothed by 0.1 eV, has peaks of 9.9 at 4.8 eV and 6.1 at 8.4 eV.", "Spin–orbit coupling, which is left out, narrows the least direct gap by 0.72 eV, and may move the onsets by as much. The Abbe number would be lower, with the edge so near to blue light. A solar cell's efficiency could be far from this one.", "The remaining notes are on the crystal's structure and ground state.", "The ground state's band edges weren't searched for again with spin–orbit coupling, so its gap with that may be too wide."]}, "run_times": {"this_property": ["HSE06 single point with band energies (44 atoms, 6 k-points, bands at 9 k-points): 45 s on 32 vCPUs (AMD EPYC).", "r²SCAN+rVV10 single point with independent-particle optics (44 atoms, 3×3×3 k-mesh, 346 bands, k·p interpolation between the k-points): 74 s on 16 vCPUs (AMD EPYC).", "r²SCAN+rVV10 single point with independent-particle optics (44 atoms, 3×3×3 k-mesh, 1 k-point for the optics, 86 empty bands): 49 s on 16 vCPUs (AMD EPYC).", "Together these used 57 vCPU-minutes."]}}